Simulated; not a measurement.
{"subject": "Diffusion of one Co adatom at an A step (with a square microfacet) of fcc Co(111)", "series": ["Adatoms at an A step (with a square microfacet) of fcc Co(111), in which the adatom changes", "Co adatoms at an A step (with a square microfacet) of metals' close-packed faces, in which the substrate's metal changes", "Metals' own adatoms at an A step (with a square microfacet) of metals' close-packed faces, in which the metal changes"], "substrate": "The cell has Co₈₀ and one adatom, in 10.06 × 10.37 Å at 90°, and is 24.0 Å high. It was cut from the fcc crystal (a = 3.557 Å in RPBE), with close-packed rows along x, and its lowest 40 atoms are held. The slab is the vicinal (3 2 2) face, whose straight steps have no kinks and lie only four or five rows apart. In RPBE the slab's moments of over 0.3 μB are all parallel. The clean slab was relaxed in each semilocal method, also from one random shake, which found nothing lower by over 0.02 eV. No other reconstruction was tried, whatever the real face does.", "method": {"RPBE": "Plane-wave PAW in the DFT code, with a cutoff of 420 eV (the middle of a smooth one), 3 × 3 k-points centred on Γ, Gaussian smearing of 0.15 eV extrapolated to zero, and a dipole correction. Spin is collinear, with a free moment. Each site and saddle is converged to 0.03 eV/Å on DFT's own forces, and each saddle's DFT curvature along its path is negative or nearly zero, unless a doubt says otherwise. Forces had an SCF tolerance of 1e-6 eV an atom, which is looser than the default. Each energy had the default, and the program's search for lower electronic states. In a magnetic slab that search keeps the order of the slab's moments.", "r²SCAN+rVV10": "Converged in the same way at its own lattice constant (-1.5%), with a cutoff of 510 eV. RPBE's points didn't give its barriers, so it had a search of its own, from those paths.", "search": "The learned potential PET-OMat-S v1.0.0, corrected to this case's 38 RPBE points, proposed the structures. From 17 unlike places it found 7 sites and traced 5 paths between sites, and 3 exchanges with one surface atom, of which DFT followed the lowest if it came within about 0.6 eV of the hops. Every energy here is DFT's, but which sites a saddle joins, and the stability of each point in other directions, rest on that corrected potential.", "left_out": "The energies have no zero-point or thermal part, and no spin–orbit coupling. The cell is neutral, and the surface has no defects but those named."}, "known_errors": ["Against 5 measured barriers along steps, r²SCAN+rVV10's median error is 35% (0.27 eV), and against 10 measured Ehrlich–Schwoebel barriers it is 0.15 eV (120% of their mean size), with 0.68 eV the worst. PBEsol's are 39% and 136%, and RPBE's 30% and 98%. Always guessing the median measured value would err by 18% and 0.05 eV (44%), so both miss our marks. It was noticed afterwards that one measured descent probably counts from a trap at the step's brink. Counted so, r²SCAN+rVV10's median error falls to 0.10 eV (85%), which still misses. Real steps have kinks, at which descent can be easier. On flat faces, mostly of metals, r²SCAN+rVV10's barriers have a median error of 26% against 87 measurements, which misses our mark of 20%.", "Against 26 measured adsorption energies of metal atoms, nearly all on metals, r²SCAN+rVV10's median error is 26% (0.53 eV; always guessing the measured median gives 15%), and it binds too strongly in 21. That misses our mark of 10%.", "A harder search from other starts, begun on another potential, was made for 7 random cases of this sort (1 slower one had not ended, and may do worse). It changed none of 27 barriers by over 0.03 eV, and 1 more had a value in only one of the searches. Rearranged structures are only met by chance, and it met one over 0.1 eV below the usual search's lowest in none of those cases.", "In 4 random cases at steps, one more layer with a finer k-mesh and more vacuum changed barriers by a mean of 0.02 eV (4% of their mean size) and at most 0.05 eV, and adsorption energies by a mean of 0.01 eV (1% or less of their mean size) and at most 0.01 eV. It changed one case's Ehrlich–Schwoebel barriers by more, from +0.09 to -0.06 eV by a hop, and from -0.07 to -0.16 by exchange. Wider terraces weren't tried. "], "meanings": "An adsorption energy is from the clean slab and the free atom, and is negative where the atom binds. The terrace's hop runs along the step, between the first and second rows behind the edge's own. A barrier for descending counts from the lowest site at the brink, or from the terrace's if the brink has none. An Ehrlich–Schwoebel barrier is the descent's saddle less that of the terrace's hop. In an exchange the adatom takes the place of an atom of the edge, and pushes it out to the step's foot. Exchange on the terrace and along the foot isn't covered, though on some (100) faces it is the terrace's easier move.", "energies_eV": {"barrier for hopping on the terrace": {"RPBE": 0.107, "r²SCAN+rVV10": 0.045}, "barrier for hopping along the step's foot": {"RPBE": 0.309, "r²SCAN+rVV10": 0.279}, "barrier for descending by a hop": {"RPBE": 0.688, "r²SCAN+rVV10": 1.018}, "Ehrlich–Schwoebel barrier, by a hop": {"RPBE": 0.714, "r²SCAN+rVV10": 0.973}, "barrier for descending by exchange": {"RPBE": 0.351, "r²SCAN+rVV10": 0.58}, "Ehrlich–Schwoebel barrier, by exchange": {"RPBE": 0.378, "r²SCAN+rVV10": 0.535}, "energy at the step's foot, from the terrace": {"RPBE": -0.607, "r²SCAN+rVV10": -0.529}, "adsorption energy at the step's foot": {"RPBE": -4.092, "r²SCAN+rVV10": -4.56}}, "rates_per_second": {"about": "At 25, 100, 250 and 400 °C, for crossing one copy of that saddle from the site that its barrier counts from, by transition-state theory with no tunnelling or recrossing. Every method takes RPBE's prefactors, which treat the adatom alone, on a held slab, as a quantum harmonic oscillator. The prefactors haven't been checked against measurements, and an error of 0.1 eV in a barrier changes a rate 49-fold at 25 °C and 5.6-fold at 400 °C.", "hopping on the terrace": {"prefactor": "2.5e12, 2.5e12, 2.5e12, 2.5e12 (from vibrations of 3.2, 3.3 and 6.7 THz at the site, and 4.2 and 6.7 THz across the saddle)", "RPBE": "4.0e10, 9.1e10, 2.4e11, 4.0e11", "r²SCAN+rVV10": "4.4e11, 6.3e11, 9.4e11, 1.2e12"}, "hopping along the step's foot": {"prefactor": "3.9e12, 3.9e12, 3.9e12, 3.9e12 (from vibrations of 3.7, 4.0 and 5.8 THz at the site, and 3.7 and 6.1 THz across the saddle)", "RPBE": "2.3e7, 2.6e8, 4.1e9, 1.9e10", "r²SCAN+rVV10": "7.5e7, 6.6e8, 7.9e9, 3.1e10"}, "descending by a hop": {"prefactor": "3.3e12, 3.3e12, 3.3e12, 3.3e12 (from vibrations of 2.9, 3.5 and 6.7 THz at the site, and 3.5 and 6.1 THz across the saddle)", "RPBE": "7.8e0, 1.7e3, 7.7e5, 2.3e7", "r²SCAN+rVV10": "2.1e-5, 5.9e-2, 5.1e2, 7.8e4"}, "descending by exchange": {"prefactor": "2.5e12, 2.5e12, 2.5e12, 2.5e12 (assumed to be that for hopping on the terrace, so these rates may be tenfold off or more)", "RPBE": "3.0e6, 4.6e7, 1.1e9, 6.0e9", "r²SCAN+rVV10": "4.0e2, 3.7e4, 6.6e6, 1.2e8"}}, "sites_and_saddles_in_RPBE": {"terrace site": {"nearest_neighbours_A": "2 Co at 2.27, 1 Co at 2.28", "distance_beyond_the_edge's_row_A": -2.85, "height_over_the_edge's_row_A": 1.76, "most_displaced_atom_of_the_slab": "Co, by 0.07 Å", "adatom's_Bader_charge_e": 0.06, "adatom's_Hirshfeld_moment_muB_along_the_top_layer's": 2.18, "change_in_the_work_function_eV": -0.36, "atoms_around_the_adatom_A": "Co 0.00 0.00 0.00; Co 1.31 -1.08 -1.52; Co -1.31 -1.08 -1.52; Co 0.00 1.14 -1.97; Co 0.00 -3.11 -1.16; Co 2.51 1.08 -1.94; Co -2.51 1.08 -1.94; Co 0.00 -0.75 -3.62"}, "saddle on the terrace": {"energy_over_the_terrace_site_eV": 0.107, "nearest_neighbours_A": "2 Co at 2.23, 1 Co at 2.52", "distance_beyond_the_edge's_row_A": -3.29, "height_over_the_edge's_row_A": 1.77, "most_displaced_atom_of_the_slab": "Co, by 0.12 Å", "adatom's_Bader_charge_e": 0.06, "adatom's_Hirshfeld_moment_muB_along_the_top_layer's": 2.2, "change_in_the_work_function_eV": -0.37, "adatom's_rough_share_of_the_motion_along_the_path": 0.87, "atoms_around_the_adatom_A": "Co 0.00 0.00 0.00; Co 0.49 -1.60 -1.47; Co -0.87 0.71 -1.93; Co 1.66 0.63 -1.79; Co -2.03 -1.45 -1.40; Co 0.44 2.78 -2.30; Co 2.98 -1.50 -1.46; Co -0.82 -1.19 -3.55; Co -0.81 -3.62 -1.09; Co -3.34 0.65 -1.89; Co 0.45 0.94 -3.97; Co 1.71 -1.18 -3.56; Co 1.73 -3.64 -1.09; Co -2.09 2.79 -2.32"}, "site at the brink": {"energy_over_the_terrace_site_eV": 0.133, "nearest_neighbours_A": "1 Co at 2.24, 2 Co at 2.29", "distance_beyond_the_edge's_row_A": -0.72, "height_over_the_edge's_row_A": 1.72, "most_displaced_atom_of_the_slab": "Co, by 0.10 Å", "adatom's_Bader_charge_e": 0.01, "adatom's_Hirshfeld_moment_muB_along_the_top_layer's": 2.13, "change_in_the_work_function_eV": -0.28, "atoms_around_the_adatom_A": "Co 0.00 0.00 0.00; Co 0.01 1.11 -1.94; Co -1.31 -1.11 -1.51; Co 1.32 -1.11 -1.51; Co -2.49 1.03 -1.90; Co 2.50 1.03 -1.90; Co 0.01 -0.79 -3.57; Co -1.26 3.18 -2.36; Co 1.27 3.18 -2.36"}, "saddle of the descent by a hop": {"energy_over_the_terrace_site_eV": 0.822, "nearest_neighbours_A": "2 Co at 2.23", "distance_beyond_the_edge's_row_A": 0.92, "height_over_the_edge's_row_A": 1.58, "most_displaced_atom_of_the_slab": "Co, by 0.05 Å", "adatom's_Bader_charge_e": 0.07, "adatom's_Hirshfeld_moment_muB_along_the_top_layer's": 2.26, "change_in_the_work_function_eV": -0.32, "adatom's_rough_share_of_the_motion_along_the_path": 0.93, "atoms_around_the_adatom_A": "Co 0.00 0.00 0.00; Co 1.29 0.62 -1.72; Co -1.29 0.62 -1.72; Co 0.00 2.69 -2.09; Co 1.26 -1.29 -3.29; Co -1.26 -1.29 -3.29; Co 0.00 0.85 -3.79; Co -3.75 0.57 -1.73; Co 3.75 0.56 -1.74"}, "saddle of the descent by exchange": {"energy_over_the_terrace_site_eV": 0.485, "nearest_neighbours_A": "1 Co at 2.24, 1 Co at 2.30, 1 Co at 2.37, 1 Co at 2.54", "distance_beyond_the_edge's_row_A": -0.59, "height_over_the_edge's_row_A": 1.15, "most_displaced_atom_of_the_slab": "Co, by 1.25 Å, with its neighbours 1 Co at 2.20, 1 Co at 2.24, 1 Co at 2.35, 1 Co at 2.57, 1 Co at 2.62 Å", "adatom's_Bader_charge_e": -0.01, "adatom's_Hirshfeld_moment_muB_along_the_top_layer's": 2.08, "change_in_the_work_function_eV": -0.15, "adatom's_rough_share_of_the_motion_along_the_path": 0.37, "atoms_around_the_adatom_A": "Co 0.00 0.00 0.00; Co -0.70 -1.92 -0.93; Co 1.15 1.40 -1.42; Co -1.40 1.33 -1.38; Co 2.23 -0.75 -0.96; Co -2.70 -0.70 -0.95; Co 1.08 -0.56 -3.00; Co -1.37 -0.57 -3.00; Co -0.15 1.58 -3.50; Co -0.14 3.44 -1.83; Co -0.03 -2.78 -2.84; Co 3.62 1.28 -1.40"}, "site at the step's foot": {"energy_over_the_terrace_site_eV": -0.607, "nearest_neighbours_A": "1 Co at 2.33, 1 Co at 2.34, 2 Co at 2.41, 1 Co at 2.51", "distance_beyond_the_edge's_row_A": 2.08, "height_over_the_edge's_row_A": -0.05, "most_displaced_atom_of_the_slab": "Co, by 0.05 Å", "adatom's_Bader_charge_e": 0.03, "adatom's_Hirshfeld_moment_muB_along_the_top_layer's": 2.04, "change_in_the_work_function_eV": -0.07, "atoms_around_the_adatom_A": "Co 0.00 0.00 0.00; Co -1.29 0.15 -1.94; Co 1.31 0.15 -1.93; Co -1.26 2.02 -0.34; Co 1.27 2.02 -0.34; Co 0.01 -1.98 -1.54; Co 0.01 2.30 -2.40; Co -2.50 -1.98 -1.58; Co 2.53 -1.98 -1.58; Co 0.01 0.47 -4.11; Co -2.51 2.30 -2.42; Co 2.53 2.30 -2.41; Co 0.01 4.13 -0.73"}, "saddle along the step's foot": {"energy_over_the_terrace_site_eV": -0.299, "nearest_neighbours_A": "1 Co at 2.23, 1 Co at 2.38, 1 Co at 2.48, 1 Co at 2.50", "distance_beyond_the_edge's_row_A": 2.61, "height_over_the_edge's_row_A": -0.19, "most_displaced_atom_of_the_slab": "Co, by 0.20 Å", "adatom's_Bader_charge_e": 0.07, "adatom's_Hirshfeld_moment_muB_along_the_top_layer's": 2.12, "change_in_the_work_function_eV": -0.15, "adatom's_rough_share_of_the_motion_along_the_path": 0.9, "atoms_around_the_adatom_A": "Co 0.00 0.00 0.00; Co 0.16 0.77 -2.09; Co -1.13 -1.43 -1.52; Co 1.40 -1.40 -1.48; Co 0.15 2.47 -0.35; Co -2.34 0.70 -1.84; Co 2.66 0.71 -1.85; Co -2.34 2.59 -0.30; Co 0.15 -3.54 -1.12; Co 2.65 2.61 -0.30; Co 0.15 -1.14 -3.65; Co -1.12 2.87 -2.38; Co 1.42 2.87 -2.39"}}, "clean_surface": {"work_function_eV": {"RPBE": 4.56, "r²SCAN+rVV10": 4.88}, "largest_Hirshfeld_moment_of_an_atom_muB": {"RPBE": 1.95, "r²SCAN+rVV10": 1.96}}, "free_atom": {"moment_muB": {"RPBE": 3.0, "r²SCAN+rVV10": 3.0}}, "run_times": ["r²SCAN+rVV10 relaxation of a bulk metal in the DFT code (1 atoms): 13 s on 8 vCPUs (AMD EPYC).", "r²SCAN+rVV10 relaxation of a clean slab (80 atoms): 780 s on 16 vCPUs (AMD EPYC).", "RPBE relaxation of a bulk metal in the DFT code (1 atoms): 6 s on 8 vCPUs (AMD EPYC).", "RPBE relaxation of a clean slab, 2 runs (80 atoms): 115 to 316 s each on 16 vCPUs (AMD EPYC, AMD EPYC 9755).", "search for sites and paths on the learned potential PET-OMat-S v1.0.0 (81 atoms): 146 s on 8 vCPUs (Intel Xeon).", "RPBE single points that steer the search in the DFT code, 5 runs (81 atoms): 13 to 16 s each on one H100.", "search for sites and paths on the learned potential PET-OMat-S v1.0.0, corrected to the DFT points so far, 5 runs (81 atoms): 189 to 590 s each on 8 vCPUs (AMD EPYC, Intel Xeon).", "RPBE points that settle a minimum, and its search for lower states, in the DFT code, 5 runs (81 atoms): 25 to 40 s each on one H100.", "RPBE points that settle a saddle, and its search for lower states, in the DFT code, 4 runs (81 atoms): 37 to 63 s each on one H100.", "RPBE single point of a clean slab, with the search for lower states, in the DFT code (80 atoms): 1,162 s on 16 vCPUs (Intel Xeon).", "RPBE states of a free atom in the DFT code (1 atoms): 30 s on 8 vCPUs (AMD EPYC).", "RPBE single points for the adatom's vibrations in the DFT code, 6 runs (81 atoms): 26 to 36 s each on one H100.", "r²SCAN+rVV10 single point of a clean slab, with the search for lower states, in the DFT code (80 atoms): 1,119 s on 16 vCPUs (AMD EPYC).", "r²SCAN+rVV10 states of a free atom in the DFT code (1 atoms): 152 s on 8 vCPUs (AMD EPYC).", "r²SCAN+rVV10 points that settle a minimum, and its search for lower states, in the DFT code, 3 runs (81 atoms): 52 to 150 s each on one H100.", "r²SCAN+rVV10 points that settle a saddle, and its search for lower states, in the DFT code, 4 runs (81 atoms): 64 to 75 s each on one H100."]}